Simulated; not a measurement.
{"formula": "Ag2AuIn", "space_group": "F-43m", "property": "Bader charges", "method": {"name": "r²SCAN, with Bader's analysis of the density", "program": "our DFT code", "known_error": "In our tests on over 100 crystals, our DFT code's and VASP's mean charges of an element differed by 0.01 e in the median, and by about 0.3 e at most, in perchlorates, where our DFT code's match a calculation with all the electrons."}, "notes": ["Sites are numbered by element in the order of the structure's list, and are given only where an element's atoms differ by 0.05 e or more.", "A Bader charge is not an oxidation state: in a salt it's usually smaller, and in an alloy it also counts how the atoms share the space.", "Our own script averages the atoms' charges, and gives any maximum of the density on a bond between two like atoms of a non-metal or metalloid to those atoms.", "Electrons between the atoms, as in an electride, count as an atom's unless the density has a maximum there.", "The values leave out spin–orbit coupling."], "values": {"mean_charges_e": {"Ag": 0.0, "Au": -0.65, "In": 0.64}, "charges_of_unlike_sites_e": {"Ag1": -0.06, "Ag2": 0.07}, "mean_basin_volumes_Å3": {"Ag": 17.4, "Au": 21.6, "In": 17.2}}, "structure": {"cell": {"a": 6.651}, "sites": [["Ag", "4a", 0, 0, 0], ["Ag", "4c", 0.25, 0.25, 0.25], ["Au", "4b", 0.5, 0.5, 0.5], ["In", "4d", 0.75, 0.75, 0.75]], "relaxed_in": "r²SCAN", "starting_structure": "a calculated one from the Open Quantum Materials Database"}, "ground_state": {"method": "r²SCAN", "program": "our DFT code", "energy_above_hull_meV_per_atom": 36, "magnetic_order": "none"}, "notes_on_the_results": {"notes": ["The remaining notes are on the crystal's structure and ground state.", "Another structure of this formula, one from Alexandria in space group Immm, lies 8 meV per atom below the crystal."]}, "run_times": {"this_property": ["Our DFT code, r²SCAN single point with Bader charges (4 atoms, 14×14×14 k-mesh): 15 s on 4 vCPUs (Intel Xeon)."]}}